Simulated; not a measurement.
{"formula": "ZnBe3Te4", "space_group": "P-43m", "property": "point defect", "of": {"defect": "Zn on Te's site"}, "method": {"name": "HSE06 supercell at one k-point, with the atoms held where r²SCAN left them after a search in PBEsol, and corrected for its size", "program": "VASP 6.6.1, with our DFT code for the band gap and the permittivities, and pydefect 0.10.1 for the correction", "known_error": "This sort of defect wasn't checked systematically, but donors' levels deeper than 0.1 eV were 0.3 eV from measured ones on average, and anion vacancies' 0.5 eV."}, "notes": ["Only the nearest neighbours are listed, so longer bonds may be left out.", "The remaining notes are on the crystal's structure and ground state.", "The gap in r²SCAN is typically 20 to 30% too narrow, by our tests.", "With spin–orbit coupling a gap in r²SCAN is usually too narrow, so it needn't be nearer the real one than the gap without."], "caution": "Some of these results are doubtful; see the notes after them.", "values": {"host_band_gap_eV": 2.71, "stable_charges": [2, 1, 0, -1, -2], "transition_levels": [{"charges": "+2/+1", "above_valence_band_eV": 0.61, "below_conduction_band_eV": 2.1}, {"charges": "+1/0", "above_valence_band_eV": 1.26, "below_conduction_band_eV": 1.46}, {"charges": "0/-1", "above_valence_band_eV": 1.56, "below_conduction_band_eV": 1.15}, {"charges": "-1/-2", "above_valence_band_eV": 2.52, "below_conduction_band_eV": 0.19}]}, "structure": {"cell": {"a": 5.777}, "sites": [["Zn", "1a", 0, 0, 0], ["Be", "3c", 0, 0.5, 0.5], ["Te", "4e", 0.2595, 0.2595, 0.2595]], "relaxed_in": "r²SCAN", "starting_structure": "a calculated one, made by putting other elements into a structure from the Materials Project or the Crystallography Open Database and relaxing it with the learned potential PET-OMat"}, "ground_state": {"method": "r²SCAN", "program": "our DFT code", "energy_above_hull_meV_per_atom": 17, "magnetic_order": "none"}, "notes_on_the_results": {"notes": ["Charges from +2 to −4 were calculated, in a supercell of 48 atoms whose images lie 10.0 Å apart. There, at one mean-value k-point, away from Γ, VASP relaxed 22 defect structures with PBEsol, and then, with r²SCAN, the best at each charge that the defect held. A relaxation stops, often at its first step in the second functional, once it is predicted to gain under 4 meV more in the first or 8 meV in the second, and that gain is counted. One that runs out of steps may have up to 50 meV left. The size correction (after Kumagai and Oba) uses a static permittivity of 8.8.", "VASP then ran HSE06 on six of the defect's structures and on the perfect cell, with the atoms held. Those are the states that were stable in r²SCAN or might become so, and the hybrid hasn't tested any other charge. The valence-band top is the perfect cell's highest level, moved by r²SCAN's step from its k-point to the true top, and the gap of 2.7 eV is HSE06's by our DFT code. These values leave out spin–orbit coupling, which narrows the ground state's gap by 0.28 eV.", "As the Fermi level rises through the gap, the defect's charge goes from +2 to +1, then 0, then −1, then −2. (+2/+1) lies 0.61 eV above the valence-band top and 2.10 eV below the conduction-band bottom. (+1/0) lies 1.26 eV above the valence-band top and 1.46 eV below the conduction-band bottom. (0/−1) lies 1.56 eV above the valence-band top and 1.15 eV below the conduction-band bottom. (−1/−2) lies 2.52 eV above the valence-band top and 0.19 eV below the conduction-band bottom.", "Counting from the valence-band top, the study from r²SCAN's energies, in the same gap, has (+2/+1) at 0.46 eV; (+1/0) at 1.17 eV; (0/−1) at 1.47 eV; (−1/−2) at 2.50 eV.", "At a charge of −2, it has 2 Be at 2.21 to 2.23 Å and 1 Zn at 2.42 Å, where Te had 3 Be at 2.47 Å and 1 Zn at 2.60 Å (of which 1 Be is now 2.73 Å away), and lies 0.6 Å off the site, and one Zn atom has moved 1.5 Å off its site. At a charge of −1, with one unpaired electron and 76% of the atoms' spin on two Be and one Zn, it has 3 Be at 2.31 to 2.66 Å and 1 Zn at 2.47 Å, where Te had 3 Be at 2.47 Å and 1 Zn at 2.60 Å, and lies 0.5 Å off the site, and one Zn atom has moved 1.4 Å off its site. At a charge of 0, it has 3 Be at 2.42 to 2.54 Å and 1 Zn at 2.48 Å, where Te had 3 Be at 2.47 Å and 1 Zn at 2.60 Å, and lies 0.4 Å off the site, and one Zn atom has moved 1.4 Å off its site. At a charge of +1, with one unpaired electron and 76% of the atoms' spin on two Be and one Zn, it has 2 Be at 2.38 Å and 1 Zn at 2.78 Å, where Te had 3 Be at 2.47 Å and 1 Zn at 2.60 Å (of which 1 Be is now 3.53 Å away), and lies 0.6 Å off the site. At a charge of +2, it has 3 Be at 2.67 to 2.72 Å, where Te had 3 Be at 2.47 Å and 1 Zn at 2.60 Å (of which 1 Zn is now 3.69 Å away), and lies 0.7 Å off the site.", "That near the conduction-band bottom, and at so high a charge, (−1/−2) may not lie in the gap at all, given the error of the correction for the cell's size.", "HSE06 often makes so wide a gap too narrow, by a few tenths of an eV or, in the widest, by over 2 eV, so levels may lie further from one edge or both than is given, and one just inside the true gap may be missed."]}, "run_times": {"this_property": ["Our DFT code, r²SCAN single point (8 atoms, 54 k-points): 6 s on 4 vCPUs (AMD EPYC).", "Our DFT code, HSE06 single point (8 atoms, 54 k-points): 15 s on 16 vCPUs (AMD EPYC).", "Our DFT code, r²SCAN single point with band energies (8 atoms, 5×5×5 k-mesh, bands at 4 k-points): 8 s on 4 vCPUs (AMD EPYC).", "Our DFT code, r²SCAN DFPT Γ-point phonons, permittivity and Born charges with their ground state (8 atoms, 5×5×5 k-mesh, further k-points of its own for the field's response): 18 s on 16 vCPUs (AMD EPYC).", "pydefect, finite-size charge corrections, 36 runs: 2 to 3 s each on 4 vCPUs (AMD EPYC), summing to 82 s.", "Its runs, timed or not, include those on the perfect crystal, and the semilocal search for the defect's structures."]}}